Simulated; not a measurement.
{"material": "amorphous La₄₀Ti₃₂Ta₂₈ oxide", "nominal_atomic_percent": {"La": 13.61, "O": 65.99, "Ta": 9.52, "Ti": 10.88}, "how_its_cells_were_made": "The learned potential PET-MAD-S 1.6 cooled 6 melts of about 101 atoms (starting temperature 4000 to 4400 K) at 88 to 97 K/ps, with its pressure corrected to DFT's, to 45% of their starting temperature, and then to 300 K in a few ps. VASP, in r²SCAN+rVV10 without spin, then relaxed each glass's atoms and volume at 0 K. Springs kept the hot anions from pairing. So fast a quench leaves more disorder than a real glass has, and the composition may really crystallise or unmix.", "cells": 6, "density": {"method": "The volume that VASP's r²SCAN+rVV10 gave after the learned potential's quench.", "known_error": "It was 4% from the measured density (root mean square) in 45 oxide glasses and dense films.", "g_per_cm3": 6.16}, "thermal_conductivity": {"method": "Calculated by the harmonic theory of Allen and Feldman, in r²SCAN+rVV10 without spin, by our plane-wave PAW DFT code. That relaxed each cell's atoms again at its volume, to 0.003 eV/Å, and found its force constants by perturbation theory, at 500 eV and Γ. They were interpolated to 4×4×4 wavevectors, with the long-ranged forces of the Born charges. A mode's diffusivity sums its couplings to the others by the heat flux, and we gave that sum's delta function a Gaussian's standard deviation of 0.98 to 1.1 meV, which is four spacings of the lower half of the modes. The modes have Bose–Einstein statistics, and the structure is frozen at every temperature. Anharmonicity, the long free paths of sound waves, any electrons' heat and a film's interfaces are left out.", "known_error": "It usually reads low, and it failed its check on films. For about 55 bulk oxide glasses at room temperature, it gave a median 0.8 of the measured value, and 0.65 to 1.1 for eight in ten. About a quarter of those were measured as diffusivities, which we multiplied by our own heat capacities. For 19 oxide and nitride films the median was 0.8 too, but that range was 0.5 to 1.6, and it predicted the changes between one laboratory's films no better than assuming none. In–Zn and In–Ga–Zn oxides read 0.45 to 0.75, and no oxide of Hf or Zr could be checked. Other temperatures are nearly unchecked, and the cold values can be much lower still, as Si₃N₄'s was at 100 K.", "numerical_tests": "In tests on three to fourteen oxide cells each, other k-points, a higher cutoff or HSE06 moved the value at 300 K by under 2%. Twice the atoms moved Al₂O₃'s by 2%, and SiO₂'s by −1 ± 8%. VASP's force constants, with our own sum, agreed within 3% in two cells.", "at_300_k_w_per_m_k": 0.725, "its_standard_error_over_the_cells": 0.01, "by_cell_at_300_k_w_per_m_k": {"1": 0.685, "2": 0.707, "3": 0.738, "4": 0.768, "5": 0.719, "6": 0.736}, "thermal_diffusivity_at_300_k_mm2_per_s": 0.32, "by_temperature_w_per_m_k": {"100 K": 0.374, "150 K": 0.507, "200 K": 0.605, "250 K": 0.675, "300 K": 0.725, "400 K": 0.789, "500 K": 0.825, "600 K": 0.847}}, "minimum_thermal_conductivity": {"method": "Cahill and Pohl's formula, for comparison, with the speeds of sound from Voigt's averages of VASP's r²SCAN+rVV10 elastic constants. For those a learned potential proposed how the ions follow a strain.", "known_error": "For about 75 oxides and nitrides, the value at 300 K was a median 1.0 times the measured one, and 0.7 to 1.6 for eight in ten. Such cells' Young's moduli average about a fifth under the measured ones, so the speeds are probably a tenth low.", "longitudinal_and_transverse_speeds_km_per_s": [4.73, 2.34], "at_300_k_w_per_m_k": 0.82, "at_high_temperature_w_per_m_k": 0.9}, "thermodynamics": {"method": "Our harmonic sums over the same r²SCAN+rVV10 modes of our DFT code, at constant volume.", "known_error": "They weren't checked against measurements. They leave out anharmonicity, expansion, the glass transition and the configurational entropy.", "heat_capacity_j_per_g_k": {"100 K": 0.164, "150 K": 0.239, "200 K": 0.296, "250 K": 0.338, "300 K": 0.369, "400 K": 0.408, "500 K": 0.431, "600 K": 0.445}, "vibrational_entropy_at_300_k_j_per_k_and_mole_of_atoms": 21.4, "zero_point_energy_mev_per_atom": 65.8}, "vibrations": {"method": "Our sums over the same harmonic r²SCAN+rVV10 modes and Allen–Feldman diffusivities of our DFT code, with the cells pooled. A participation ratio is 1 where all atoms share a mode's energy equally.", "known_error": "They weren't checked against measurements. In four cells of various glasses, VASP's wavenumbers agreed within about 5 cm⁻¹ (root mean square). So small a cell describes the lowest band poorly, and overstates a localised mode's participation ratio.", "columns": ["per cent of the modes", "their mean diffusivity in mm²/s", "per cent of the conductivity at 300 K", "their mean participation ratio at Γ", "per cent of the infrared intensity at Γ, by the Born charges of every cell"], "by_wavenumber_per_cm": {"0 to 50": [2.6, 0.683, 7.2, 0.18, 0.2], "50 to 100": [9.1, 0.457, 16.8, 0.23, 1.2], "100 to 150": [10.0, 0.35, 13.9, 0.28, 3.0], "150 to 200": [9.1, 0.292, 10.3, 0.39, 4.7], "200 to 250": [8.8, 0.265, 8.6, 0.41, 6.8], "250 to 300": [8.3, 0.28, 8.2, 0.38, 8.6], "300 to 350": [7.7, 0.29, 7.4, 0.37, 9.6], "350 to 400": [7.3, 0.291, 6.6, 0.36, 9.2], "400 to 450": [6.2, 0.277, 5.0, 0.32, 7.5], "450 to 500": [5.4, 0.255, 3.7, 0.28, 7.1], "500 to 550": [4.5, 0.239, 2.7, 0.23, 8.5], "550 to 600": [3.8, 0.277, 2.3, 0.21, 9.9], "600 to 650": [4.4, 0.28, 2.5, 0.23, 9.0], "650 to 700": [3.5, 0.287, 1.8, 0.25, 5.6], "700 to 750": [2.4, 0.299, 1.2, 0.24, 3.7], "750 to 800": [2.7, 0.253, 1.0, 0.17, 2.3], "800 to 850": [2.7, 0.171, 0.6, 0.13, 1.9], "850 to 900": [1.4, 0.085, 0.1, 0.08, 0.8], "900 to 950": [0.1, 0.052, 0.0, 0.03, 0.2], "950 to 1000": [0.1, 0.04, 0.0, 0.02, 0.1]}}, "dielectric_response": {"method": "Perturbation theory in r²SCAN+rVV10 by our DFT code, on a shifted 2×2×2 mesh, with the ions' part from the harmonic modes at Γ. One soft mode can dominate that part in a cell, so these are medians over every cell.", "known_error": "These weren't themselves checked against measurements. In 356 oxide cells both constants were a median 2% above those of a method in VASP, whose static constant erred by about 25% against measured oxides. That one was 1.6 to 1.8 times too high for five of nine films with much La or Zr, and only 0.4 to 0.6 of the four highest measured constants, those of Nb₂O₅, SrTa₂O₆, LaLuO₃ and a bismuth borate.", "electronic_dielectric_constant": 4.39, "static_dielectric_constant": 23.1, "mean_born_charges_e": {"La": 4.36, "O": -2.49, "Ta": 5.78, "Ti": 4.57}}, "run_times": ["r²SCAN+rVV10 relaxation, perturbation theory with a field and Allen–Feldman sums in our DFT code, 6 runs (97 to 103 atoms): 582 to 790 s each on 16 vCPUs (AMD EPYC)."]}